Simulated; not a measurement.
{"formula": "Ag3(AsF6)F6", "space_group": "P-1", "property": "refractive index and optical absorption", "method": {"name": "r²SCAN by independent particles, moved to HSE06's gap, without excitons, local fields, phonons or spin–orbit coupling", "program": "dft", "known_error": "We have no test on magnets, and in our tests on 54 other crystals with direct gaps over 1.2 eV, it missed the refractive index measured below the gap by 3% on average."}, "notes": ["The onsets share the error of HSE06's gap. We have no test on such magnets, and in our tests on 44 magnetic insulators of 3d metals HSE06 missed the measured gap by 0.7 eV on average.", "Coordinates of k are in the reciprocal axes of the conventional cell.", "The remaining notes are on the crystal's structure and ground state.", "r²SCAN can choose the wrong magnetic order, or give one to a crystal that really has none."], "caution": "Some of these results are doubtful; see the notes after them.", "values": {"refractive_index_at_long_wavelengths": 2.24, "electronic_permittivity": 5.21, "refractive_index_at_589_nm": 1.88, "refractive_index_at_589_nm_by_polarisation": {"at 3° from c": 1.3, "at 25° from a": 2.13, "at 28° from b": 2.21}, "birefringence_at_long_wavelengths": 0.982, "birefringence_at_589_nm": 0.914, "abbe_number": null, "onset_of_direct_absorption_at_1_per_μm_eV": 1.68, "onset_above_band_gap_eV": 0.11, "onset_of_direct_absorption_at_10_per_μm_eV": 1.72, "direct_absorption_at_589_nm_per_μm": 34, "efficiency_of_an_ideal_solar_cell_0.5_μm_thick_by_direct_absorption_percent": 26.8}, "structure": {"cell": {"a": 5.146, "b": 5.739, "c": 7.791, "alpha": 80.22, "beta": 84.95, "gamma": 86.46}, "sites": [["Ag", "1a", 0, 0, 0], ["Ag", "1b", 0, 0, 0.5], ["Ag", "1e", 0.5, 0.5, 0], ["As", "1h", 0.5, 0.5, 0.5], ["F", "2i", 0.1131, 0.9951, 0.7447], ["F", "2i", 0.169, 0.6541, 0.0746], ["F", "2i", 0.2568, 0.3619, 0.4177], ["F", "2i", 0.3044, 0.5094, 0.6903], ["F", "2i", 0.3517, 0.1951, 0.0625], ["F", "2i", 0.3663, 0.7788, 0.4095]], "relaxed_in": "r²SCAN", "starting_structure": "a calculated one from the Alexandria database"}, "ground_state": {"method": "r²SCAN", "program": "dft", "energy_above_hull_meV_per_atom": 0, "magnetic_order": "ferrimagnetic", "kind_of_order_is_decided_in_this_method": false}, "notes_on_the_results": {"notes": ["Every transition is moved up by 1.34 eV, which makes the least direct gap 1.68 eV, as in HSE06. The band gap in HSE06 is 1.57 eV, and without a phonon or the flip of a spin nothing is absorbed between the two.", "The transition across r²SCAN's least direct gap, at the zone-boundary point k = (0, 0, 0.5), is weak: its Kane energy 2|p|²/m is 0.69 eV, as a mean over polarisations. No transition at that point up to 3.0 eV higher has a mean Kane energy of 1 eV. But absorption is strong just above that gap, so the transition across the least direct gap doesn't describe the edge.", "Some polarisation reaches 1 per μm at 1.68 eV, and at 1.96 eV all of them do, a spread of 0.28 eV. The first polarisation lies along c and the last at 45° from a, 89° apart.", "Up to 9 eV, the mean ε₂, smoothed, has peaks of 12 at 1.9 eV, 5.6 at 2.9 eV, 1.7 at 4.4 eV and 1.2 at 6.1 eV.", "Light of 589 nm lies above the direct gap, so the index there is the real part of a complex one, which we haven't tested and which can change fast with the wavelength. The mean index doesn't rise from 656 nm to 486, where it is 3.08 and 1.92, so it has no Abbe number.", "The mean indices, the absorption, its onsets and the efficiency are from n and k averaged over the three principal polarisations, whose permittivities are the eigenvalues of the complex tensor. The electronic permittivity is the mean of those eigenvalues in the static limit, and so needn't be the mean index squared. At 589 nm the three polarisations have indices of 1.30, 2.17 and 2.18, and coefficients 4πk/λ of 82, 18 and 2.8 per μm. The principal polarisations aren't all linear here, so their indices differ from those of linear ones, which give the birefringence. The onsets that are given for single polarisations are for linear ones, which needn't be these. Where the polarisations differ much, a real film or powder can be far from their mean, depending on its grains' size and orientation. For the first polarisation, ε₁ is negative, and a flat face would reflect 74% of the light, so the coefficient says how fast light dies away inside the crystal, and not how much of a beam is absorbed. Strong transitions at lower photon energies push at least one polarisation's ε₁ near or below zero there. Local fields and those transitions' lifetimes would move and weaken that resonance, so the values at this wavelength are only rough.", "Sunlight (AM1.5G) offers 26.5 mA/cm² above the band gap of 1.57 eV, of which a film 500 nm thick on a mirror, with no reflection at its front, absorbs 23.0 by direct transitions. With only the radiative loss of a perfect absorber with that gap, a film's efficiency would be 26.8%. That is as uncertain as the absorption near the edge.", "The shift exceeds the gap that it corrects, so the strength of the absorption near the edge is uncertain. Where that absorption is strong, the index is uncertain too, even at long wavelengths. In a magnet one shift for all transitions is crude, and those within an ion's own shell, which colour many such crystals, are missing.", "The remaining notes are on the crystal's structure and ground state.", "Its opposed Ag moments are equal, as in an antiferromagnet, and it counts as ferrimagnetic only because no symmetry relates their sites.", "Without a U, the gap in r²SCAN of a compound with moments on an open d shell can be several times too narrow."]}, "run_times": {"this_property": ["HSE06 single point with band energies (16 atoms, 32 k-points, bands at 3 k-points, spin-polarised): 50 s on 16 vCPUs (AMD EPYC).", "r²SCAN single point with independent-particle optics, 2 runs (16 atoms, 192 k-points, spin-polarised): 74 s (1 k-point for the optics, 19 empty bands) and 25 min (49 empty bands) on 16 vCPUs (AMD EPYC).", "Together these used 7.2 vCPU-hours."]}}